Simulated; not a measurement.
{"formula": "Ca4Sb6O19", "space_group": "I23", "property": "relaxed structure and formation energy", "method": {"name": "r²SCAN", "program": "dft", "known_error": "On oxides and halides in our tests, it missed measured formation enthalpies by 0.07 eV per atom and volumes by 1% on average. Its competing phases and elements may have used any of our builds. Put on one zero, their energies agreed within 0.13 meV per atom in nine of ten, but about one magnetic run in fifty ended in another state."}, "notes": ["A learned potential took the relaxation's first steps, and DFT finished it. No distortion of lower symmetry was looked for, except any that an order of spins or orbitals brings, so the crystal may be unstable against one.", "The values with spin–orbit coupling rest on a further run, with no atom moved. All the others leave it out.", "The hull is built from a list of measured and predicted phases of these elements, in the same method. Most of those were relaxed by a learned potential and then loosely by DFT, which in a few left the potential's cell as it was.", "A label such as O1 counts that element's sites, in the structure's order.", "The formation energy is relative to fcc Ca, rhombohedral Sb and O₂ molecules.", "Our list of phases has no other structure of this formula, so none was compared.", "The gap in r²SCAN is typically 20 to 30% too narrow, by our tests."], "values": {"formation_energy_eV_per_atom": -2.107, "energy_above_hull_meV_per_atom": 73, "cohesive_energy_eV_per_atom": 4.78, "band_gap_eV": 3.12, "gap_is_direct": true, "least_direct_gap_eV": 3.12, "density_g_per_cm3": 5.02, "volume_Å3_per_atom": 13.62, "magnetic_order": "none", "formation_energy_with_spin_orbit_eV_per_atom": -2.099, "band_gap_with_spin_orbit_eV": 3.13, "least_direct_gap_with_spin_orbit_eV": 3.13, "dimensions_of_bonding": 3, "is_polar": false, "nearest_neighbours_Å": {"Sb–O": 1.95, "Ca–O": 2.25}, "neighbours": {"Ca": "7 O (1 at 2.25, 3 at 2.49 and 3 at 2.72 Å)", "Sb": "6 O (2 at 1.95, 2 at 1.98 and 2 at 2.01 Å) [SbO₆ octahedron, angles 81 to 110°]", "O1": "4 Ca at 2.25 Å", "O2": "2 Sb at 2.01 Å (99° apart) and 2 Ca at 2.72 Å", "O3": "2 Sb at 1.95 and 1.98 Å (123° apart) and 1 Ca at 2.49 Å"}, "shortest_distances_of_other_pairs_Å": {"Sb–Sb": 3.05, "Ca–Sb": 3.57, "Ca–Ca": 3.68}, "lowest_mixture_of_other_formulas": [{"formula": "CaSb2O6", "space_group": "P-31m", "share_of_atoms": 0.621, "formation_energy_eV_per_atom": -2.07, "structure_is_from": "the Materials Project"}, {"formula": "Ca2Sb2O7", "space_group": "Imma", "share_of_atoms": 0.379, "formation_energy_eV_per_atom": -2.36, "structure_is_from": "the Materials Project"}], "energy_above_that_mixture_meV_per_atom": 73}, "structure": {"cell": {"a": 9.244}, "sites": [["Ca", "8c", 0.1408, 0.1408, 0.1408], ["Sb", "12e", 0.1647, 0.5, 0], ["O", "2a", 0, 0, 0], ["O", "12d", 0.3581, 0, 0], ["O", "24f", 0.0114, 0.2863, 0.3273]], "relaxed_in": "r²SCAN", "before_relaxation": {"source": "a calculated one from the Alexandria database", "space_group": "I23", "cell": {"a": 9.348}, "sites": [["Ca", "8c", 0.1399, 0.1399, 0.1399], ["Sb", "12e", 0.1646, 0.5, 0], ["O", "2a", 0, 0, 0], ["O", "12d", 0.3578, 0, 0], ["O", "24f", 0.0126, 0.2854, 0.3261]]}}, "notes_on_the_results": {"notes": ["Through its 7 O, Ca shares edges with 3 Ca and 3 Sb, and corners with 6 Sb. Through its 6 O, Sb shares edges with 2 Ca and 1 Sb, and corners with 4 Ca and 4 Sb (Sb–O–Sb 123°).", "No moments survive from a start with parallel spins.", "The band gap is direct, at Γ."]}, "run_times": {"relaxation_and_ground_state": ["The learned potential PET-MAD, first guess at the structure, which DFT may not use (29 atoms): 14 s on 4 vCPUs (AMD EPYC).", "r²SCAN single point, 3 runs (29 atoms): from 11 s (3×3×3 k-mesh) to 27 s (5×5×5 k-mesh) on 4 vCPUs (AMD EPYC), summing to 58 s.", "r²SCAN relaxation (29 atoms, 3×3×3 k-mesh, 5 steps): 23 s on 4 vCPUs (AMD EPYC).", "r²SCAN single point with band energies (29 atoms, 3×3×3 k-mesh, bands at 25 k-points): 12 s on 16 vCPUs (AMD EPYC).", "r²SCAN single point with band energies (29 atoms, 3×3×3 k-mesh, bands at 2 k-points): 13 s on 4 vCPUs (AMD EPYC).", "r²SCAN+SOC single point with band energies (29 atoms, 3×3×3 k-mesh, bands at 6 k-points): 21 s on 16 vCPUs (AMD EPYC).", "Together these used 16 vCPU-minutes."]}}